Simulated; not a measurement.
{"film": "amorphous In–Ga–Zn oxide (In:Ga:Zn = 2:2:1)", "defect": "one added H", "method": "Plane-wave PAW DFT in VASP 6.6.1, with the potentials In_d, Ga_d_GW, Zn, O and H, at 450 eV, in a periodic amorphous cell of about 72 metal atoms, made self-consistent at the one k-point (¼, ¼, ¼). Each run begins with a rough one in PBEsol, which in a charged cell gives a BRMIX warning, as it starts from neutral atoms. Every run is a single point at a structure that r²SCAN relaxed in our DFT code, in a cell that a learned potential had quenched. A defect's structure is a minimum from a search about one site. It needn't be the lowest there, nor its charge the stable one. The cell has one defect for about 100 O, and a uniform background cancels any charge. Its O are matched to the perfect film's by the least movement, which also names any vacant site, and a distance from the defect is from the nearest of that site and its H. r²SCAN and LAK are meta-GGAs, and HSE06 is a screened hybrid. A shift is a core electron's binding energy, as XPS sees it, less its element's mean in the perfect cell. An initial-state shift has no hole, and is that of the depth of r²SCAN's 1s level, for the metals too. A shift with the hole comes from the cost in total energy of taking an electron from one atom's O 1s, In 3d, Ga 2p or Zn 2p shell and out of the cell, while the valence electrons relax, without spin, and the atoms and the other core electrons are held. That cost less the 1s level's depth is set against its mean over eight O, or two atoms of that metal, drawn at random from the perfect cell, and the difference is added to the initial-state shift. A defect's cell is aligned with the perfect one on the levels of the half of the atoms that lie furthest from the defect. The atoms described are any hydroxyl's O, the nearest metal to any H on metal and, where electrons are trapped, the nearby metal or pair of metals whose spheres gain most s electrons in r²SCAN. Beside an H, those must also match the metals that hold the electrons in our DFT code. If that leaves no O or no metal, the most changed one is added, which is that within 4 Å whose 1s level the defect moves most, up or down. In, Ga and Zn count as bonded to O within 2.65, 2.35 and 2.5 Å, and to H within 2.45, 2.2 and 2.25, and H to O within 1.3.", "film's_making": "The film is modelled by 8 cubic, periodic and stoichiometric cells of 168 atoms, with no surface and no hydrogen of their own. A learned potential cooled each from a melt, at 10 K/ps from 1,900 to 700 K, at no pressure. r²SCAN relaxed the cells to zero pressure, though a cube keeps a shear stress of about 1 GPa, and aged them: it put a vacancy (neutral, and +2) or a proton at each O, or a hydride beside each metal atom, relaxed, undid that and relaxed again, and kept any form that was over 0.04 eV lower with no O–O or metal–metal bond. A wider search can still find lower ones. A sputtered or ALD film isn't made so, and its structure may differ.", "known_errors": "An initial-state shift can have the wrong sign beside a defect: in our first 450 or so defects, r²SCAN's hole added 0.4 to 1.0 eV at a hydroxyl, and took 0.3 to 1.0 eV from a metal with trapped electrons, 0.2 ± 0.1 from a hydride's metal and 0.1 ± 0.2 from an O beside a vacancy. Beside a charged defect that was alone, with no free carriers, the shifts would be roughly 0.2 eV higher for each positive charge and lower for each negative one, which can be 100% of them, and that isn't added. The few drawn atoms leave the zero of the shifts with a hole unsure by about 0.04 eV, or 8% of a shift of 0.5 eV. In five defects' cells, a cutoff of 600 eV or four k-points moved r²SCAN's shifts by at most 0.01 eV, or 2% of their mean size. Between gases, such shifts were within about 5% of those of PySCF with all electrons, though each metal had only two or three gases. No larger cell was tried, and no second code has repeated a film.", "lab_check": "Against hydroxyls' measured O 1s shifts in eight crystalline hydroxides and oxyhydroxides, r²SCAN's were 14% (0.16 eV) off on average, mostly too small, which passes our bar of 25%. LAK's and HSE06's were 12% off. In amorphous InGaZnO₄, ZnGa₂O₄ and ZnAl₂O₄, seven separations of O 1s from a metal's line, less the same in that metal's own oxide, were 92% (0.23 eV) off in r²SCAN, which misses that bar, though the sources themselves scatter by 0.1 to 0.3 eV. The shifts of metal–metal bonds in GaSe and InSe had the right sign and were 33% too small, but are too few for a test. No shift at a vacancy or a hydride was checked.", "series": "XPS shifts: added H atoms in amorphous In–Ga–Zn oxide (In:Ga:Zn = 2:2:1)", "cell": {"name": "cell 7, site 162", "atoms_with_no_defect": "In28 Ga28 Zn14 O98", "side_Å": 12.85, "film's_density_g/cm³": 5.88}, "charge": "−1", "hydrogen_is": "H on metal", "atoms_within_4_Å_of_the_defect_or_described_below,_by_their_numbers_in_this_cell,_xyz_in_Å": "H 168: 0.00 0.00 0.00; Ga 52: -1.54 0.42 -0.46; Zn 65: 0.49 -1.28 -1.18; O 86: -1.45 -1.68 -0.73; O 166: -0.72 2.09 -0.88; O 91: 1.43 0.34 -2.01; O 95: -1.95 0.65 1.45; O 159: 0.65 -0.92 2.50; Zn 57: -1.30 -1.12 2.14; O 80: 1.73 -2.23 -0.05; O 75: 0.80 2.11 1.85; Ga 46: 0.92 2.11 -1.91; Ga 49: 2.15 -1.54 1.55; Zn 64: 3.03 -0.01 -0.93; Ga 53: -0.94 2.00 2.28; O 103: 3.20 -0.11 1.06; O 162: -2.90 0.30 -1.76; O 161: -1.22 -3.11 1.84; Ga 51: -2.61 -1.61 -2.27; O 130: 1.89 3.29 -0.73; Ga 38: 1.03 0.35 3.74; O 140: 1.02 -2.82 -2.59; O 71: -1.28 -0.96 -3.62", "about_this_form": ["This form came from a search for H on metal, which usually isn't the lowest at this charge: in r²SCAN a hydroxyl beside a metal–metal bond is often lower."], "atoms": [{"line": "O 1s of atom 75", "is": "the most changed O within 4 Å", "neighbours_(and_how_many_O_each_metal_has)": "Ga at 1.80 Å (4 O), Ga at 1.80 Å (4 O)", "from_the_defect_Å": 2.92, "in_the_perfect_film": "Ga at 1.85 Å (4 O), Ga at 1.86 Å (4 O), Ga at 1.99 Å (4 O)", "moved_from_there_Å": 0.08, "initial-state_shift_in_r²SCAN_eV": -0.48, "of_which_the_change_from_the_perfect_film_eV": -0.81, "shift_with_the_hole_eV": {"r²SCAN": -0.26, "LAK": -0.24, "HSE06": -0.28}}, {"line": "Ga 2p of atom 52", "is": "the nearest metal to an H on metal", "neighbours": "O at 1.88, 1.90, 1.97 and 2.12 Å; H at 1.66 Å; nearest metal Zn at 2.74 Å", "from_the_defect_Å": 1.66, "in_the_perfect_film": "O at 1.83, 1.86, 1.91 and 1.92 Å; nearest metal Ga at 2.83 Å", "moved_from_there_Å": 0.38, "initial-state_shift_in_r²SCAN_eV": 0.07, "of_which_the_change_from_the_perfect_film_eV": -0.38, "shift_with_the_hole_eV": {"r²SCAN": -0.17, "LAK": -0.15, "HSE06": -0.17}}], "other_atoms_within_4_Å": {"columns": "the atom (and its neighbours), its distance from the defect in Å, its initial-state shift in r²SCAN, and the change in that from the perfect film, in eV", "rows": ["Zn 65 (4 O and 1 H, was 4 O) 1.81 -0.15 0.10", "O 86 (InGa2Zn) 2.34 -0.49 -0.77", "O 166 (Ga3) 2.38 -0.24 -0.47", "O 91 (GaZn2) 2.49 -0.57 0.00", "O 95 (Ga2Zn2) 2.52 0.88 -0.29", "O 159 (Ga2Zn) 2.74 0.01 0.01", "Zn 57 (4 O) 2.75 0.27 0.03", "O 80 (InGaZn) 2.83 -0.77 -0.02", "Ga 46 (5 O) 3.00 -0.05 -0.05", "Ga 49 (4 O) 3.06 -0.46 0.04", "Zn 64 (4 O) 3.17 -0.36 0.10", "Ga 53 (4 O) 3.17 0.46 -0.38", "O 103 (GaZn2) 3.37 -0.47 0.00", "O 162 (InGa2) 3.40 -0.63 -0.20", "O 161 (InGaZn2) 3.81 0.13 -0.13", "Ga 51 (6 O) 3.81 -0.64 -0.29", "O 130 (InGa2) 3.87 0.04 -0.05", "Ga 38 (4 O) 3.90 0.30 0.07", "O 140 (In2GaZn) 3.96 -0.13 -0.09", "O 71 (In2Ga2) 3.96 -0.26 -0.03"]}, "initial-state_shifts_in_r²SCAN_of_the_cell's_98_O": {"mean_change_from_the_perfect_film_of_the_13_within_4_Å_eV": -0.22, "greatest_eV": {"here": 1.1, "at_the_same_sites_in_the_perfect_film": 1.21}, "number_over_+0.8_eV": {"here": 4, "at_the_same_sites_in_the_perfect_film": 3}}, "rough_addition_to_the_shifts_beside_the_defect_if_it_were_alone,_with_no_background_or_free_carriers,_as_a_point_charge_in_the_film's_calculated_static_permittivity_eV": -0.21, "mean_seconds_for_one_hole_on_16_vCPUs,_with_the_last_two_starting_from_r²SCAN's_orbitals": {"the start in PBEsol": 290, "r²SCAN": 468, "LAK": 610, "HSE06": 2932}, "run_times": ["r²SCAN ground state, with core levels and field gradients, in VASP, 2 runs (168 to 169 atoms): 573 to 848 s each on 16 vCPUs (AMD EPYC, Intel Xeon).", "single points with a core hole in r²SCAN, then LAK, then HSE06, in VASP, 2 runs (169 atoms): 4,122 to 4,481 s each on 16 vCPUs (AMD EPYC).", "LAK ground state, with core levels and field gradients, in VASP (169 atoms): 1,040 s on 16 vCPUs (AMD EPYC).", "HSE06 ground state, with core levels and field gradients, in VASP (169 atoms): 5,743 s on 16 vCPUs (Intel Xeon)."]}